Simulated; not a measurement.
{"formula": "C8H16N2O8S2", "space_group": "P-1", "property": "phonon spectrum", "method": {"name": "harmonic phonons by finite displacements in r²SCAN+rVV10", "program": "The DFT code for the forces and phonopy 4.13 for the interpolation, with our own scripts for the force constants and sums", "known_error": "In our tests of r²SCAN on insulators without moments, the highest optical frequency at Γ, without any longitudinal shift, was typically 1.3% from the measured one (91 crystals) and the entropy at 298 K 1.2% (62), with nine in ten within about 6 and 4%, but one soft polar mode was 30% too low."}, "notes": ["The force constants are from frozen waves at 8 distinct wavevectors, on a superlattice that is at least 10 Å across.", "The LO–TO splitting is from Born charges and ε∞ found by perturbation theory with r²SCAN.", "The optical frequencies at Γ are without the shift of the longitudinal modes.", "The sums over the modes are given whether or not the crystal survives to each temperature, and leave out anharmonicity and thermal expansion.", "The low modes, which move whole molecules or free atoms against one another, weren't tested against measurement.", "An instability between the calculated wavevectors could be missed, as could a weak one to a uniform strain.", "The Debye temperature is that of a Debye spectrum with the same mean frequency, and can lie far from the usual one, which rests on the sound waves.", "The dispersion's lines are in the reciprocal axes of the conventional cell, and run from Γ up to the wave that doubles the primitive cell. A point with * is interpolated, which is least sure for the lowest branches, and can make a real mode imaginary. At ζ = 0 the longitudinal modes have their shift for that direction. Only the lowest and the highest modes are listed, and … stands for the rest.", "Wavevectors q are in the reciprocal axes of the conventional cell.", "The remaining notes are on the crystal's structure and ground state.", "In a crystal of molecules, the gap in r²SCAN+rVV10 was typically 35 to 45% narrower than by G₀W₀ in our tests."], "caution": "Some of these results are doubtful; see the notes after them.", "structure": {"cell": {"a": 5.23, "b": 6.452, "c": 10.194, "alpha": 88.34, "beta": 77.26, "gamma": 70.9}, "sites": [["C", "2i", 0.0484, 0.0066, 0.2218], ["C", "2i", 0.069, 0.1951, 0.1321], ["C", "2i", 0.1348, 0.4141, 0.5132], ["C", "2i", 0.3264, 0.8825, 0.2554], ["H", "2i", 0.0062, 0.1141, 0.8297], ["H", "2i", 0.1223, 0.3143, 0.1847], ["H", "2i", 0.1532, 0.7766, 0.6128], ["H", "2i", 0.1695, 0.0323, 0.5828], ["H", "2i", 0.2327, 0.1301, 0.0425], ["H", "2i", 0.2626, 0.4585, 0.8938], ["H", "2i", 0.3651, 0.8677, 0.6756], ["H", "2i", 0.5037, 0.6693, 0.3761], ["O", "2i", 0.2265, 0.2319, 0.4508], ["O", "2i", 0.2395, 0.4755, 0.5992], ["O", "2i", 0.3056, 0.7623, 0.3599], ["O", "2i", 0.4551, 0.1107, 0.8148], ["N", "2i", 0.1724, 0.9145, 0.654], ["S", "2i", 0.2598, 0.6637, 0.9164]], "relaxed_in": "r²SCAN+rVV10", "starting_structure": "a measured one from the Crystallography Open Database"}, "values": {"has_imaginary_modes": null, "highest_frequency_cm-1": 3397, "optical_frequencies_at_gamma_cm-1": [41, 67, 76, 95, 106, 111, 114, 118, 125, 130, 137, 140, 158, 158, 160, 165, 178, 179, 214, 223, 226, 230, 251, 260, 288, 303, 319, 327, 332, 366, 415, 433, 439, 486, 504, 504, 518, 600, 612, 615, 716, 721, 754, 787, 788, 825, 830, 862, 867, 869, 885, 918, 919, 999, 1002, 1082, 1087, 1105, 1107, 1148, 1151, 1225, 1225, 1235, 1240, 1284, 1291, 1310, 1311, 1322, 1368, 1371, 1374, 1380, 1454, 1455, 1457, 1483, 1485, 1513, 1520, 1566, 1580, 1605, 1613, 1635, 1651, 1699, 1724, 2103, 2134, 2644, 2644, 3042, 3042, 3074, 3075, 3135, 3136, 3153, 3161, 3211, 3219, 3388, 3390], "highest_longitudinal_frequency_at_gamma_cm-1": 3396, "frequencies_at_zone_boundary_cm-1": {"q = (0, 0, 1/2)": [28, 33, 38, 56, 63, 71, 84, 97, 107, 115, 122, 126, 131, 139, 142, 150, 159, 162, 168, 179, 182, 214, 223, 232, 242, 249, 264, 294, 303, 311, 327, 346, 362, 418, 434, 439, 487, 503, 505, 521, 600, 612, 615, 717, 720, 755, 787, 788, 828, 830, 863, 867, 869, 885, 918, 920, 1001, 1002, 1084, 1085, 1106, 1107, 1150, 1151, 1225, 1228, 1237, 1240, 1287, 1291, 1315, 1316, 1327, 1370, 1371, 1374, 1380, 1454, 1455, 1457, 1483, 1485, 1513, 1520, 1566, 1598, 1614, 1625, 1640, 1652, 1707, 1723, 2112, 2134, 2644, 2645, 3042, 3042, 3074, 3075, 3135, 3137, 3159, 3161, 3211, 3225, 3388, 3390], "q = (0, 1/2, 1/2)": [49, 59, 66, 78, 80, 84, 92, 107, 107, 115, 122, 124, 129, 131, 138, 147, 153, 155, 162, 172, 189, 213, 217, 235, 251, 261, 270, 290, 297, 308, 325, 359, 367, 418, 430, 430, 488, 509, 514, 519, 600, 612, 622, 718, 718, 760, 786, 788, 827, 828, 864, 866, 869, 886, 920, 922, 996, 1000, 1082, 1086, 1106, 1109, 1149, 1150, 1222, 1224, 1240, 1246, 1282, 1291, 1301, 1311, 1334, 1367, 1367, 1374, 1382, 1454, 1455, 1460, 1484, 1491, 1514, 1514, 1570, 1582, 1612, 1620, 1640, 1643, 1704, 1714, 2128, 2158, 2646, 2646, 3043, 3043, 3074, 3075, 3136, 3136, 3157, 3162, 3211, 3246, 3388, 3390], "q = (0, 1/2, 0)": [49, 54, 62, 73, 77, 88, 95, 95, 106, 119, 123, 123, 129, 142, 143, 145, 151, 152, 160, 170, 187, 211, 220, 242, 256, 263, 263, 292, 300, 302, 338, 339, 370, 419, 431, 431, 488, 507, 515, 519, 599, 611, 622, 718, 718, 761, 787, 787, 825, 830, 863, 868, 869, 886, 921, 921, 996, 1000, 1083, 1084, 1107, 1108, 1148, 1151, 1222, 1225, 1243, 1243, 1287, 1290, 1297, 1312, 1333, 1363, 1371, 1374, 1382, 1452, 1455, 1460, 1484, 1491, 1513, 1514, 1569, 1580, 1612, 1620, 1640, 1644, 1710, 1710, 2135, 2154, 2646, 2647, 3042, 3043, 3074, 3075, 3135, 3136, 3160, 3160, 3211, 3246, 3388, 3390], "q = (1/2, 0, 0)": [56, 69, 74, 86, 91, 91, 104, 108, 110, 111, 122, 123, 130, 133, 143, 151, 160, 162, 164, 180, 187, 209, 215, 224, 231, 270, 270, 287, 290, 294, 324, 356, 366, 417, 426, 428, 492, 501, 510, 515, 595, 610, 632, 716, 718, 758, 784, 785, 828, 829, 865, 868, 869, 885, 919, 926, 995, 1001, 1080, 1083, 1106, 1107, 1149, 1151, 1221, 1222, 1242, 1244, 1287, 1289, 1295, 1302, 1344, 1355, 1356, 1376, 1378, 1450, 1455, 1457, 1478, 1488, 1507, 1520, 1572, 1580, 1619, 1625, 1633, 1655, 1715, 1718, 2114, 2218, 2644, 2645, 3043, 3043, 3074, 3075, 3135, 3136, 3152, 3162, 3214, 3215, 3389, 3397], "q = (1/2, 1/2, 1/2)": [62, 66, 74, 80, 83, 87, 100, 111, 113, 119, 121, 125, 134, 139, 141, 146, 150, 156, 160, 170, 189, 215, 216, 220, 227, 272, 274, 291, 307, 315, 319, 355, 364, 406, 437, 440, 485, 496, 512, 522, 600, 608, 617, 717, 718, 758, 783, 789, 828, 830, 863, 867, 869, 886, 918, 920, 998, 1000, 1080, 1085, 1107, 1108, 1149, 1151, 1222, 1227, 1239, 1243, 1288, 1288, 1294, 1304, 1327, 1350, 1369, 1376, 1376, 1452, 1455, 1456, 1476, 1481, 1503, 1522, 1584, 1592, 1616, 1630, 1645, 1654, 1710, 1718, 2109, 2167, 2644, 2645, 3044, 3044, 3074, 3075, 3135, 3136, 3154, 3162, 3215, 3234, 3390, 3392], "q = (1/2, 0, 1/2)": [68, 70, 78, 78, 85, 86, 94, 104, 108, 119, 119, 125, 130, 137, 150, 156, 157, 163, 164, 174, 189, 211, 214, 216, 234, 270, 271, 288, 288, 295, 322, 361, 364, 416, 427, 427, 491, 504, 509, 515, 594, 613, 630, 716, 718, 758, 785, 785, 826, 831, 865, 868, 868, 885, 920, 925, 996, 1000, 1078, 1086, 1105, 1108, 1148, 1152, 1222, 1222, 1243, 1243, 1284, 1288, 1295, 1306, 1345, 1354, 1357, 1376, 1378, 1451, 1455, 1457, 1477, 1488, 1508, 1521, 1573, 1579, 1619, 1627, 1633, 1655, 1713, 1717, 2115, 2216, 2644, 2645, 3043, 3043, 3074, 3075, 3135, 3136, 3153, 3162, 3214, 3214, 3389, 3397], "q = (1/2, 1/2, 0)": [68, 73, 76, 82, 82, 90, 96, 104, 114, 115, 123, 129, 131, 135, 143, 148, 148, 155, 158, 175, 185, 214, 217, 225, 226, 271, 273, 289, 309, 311, 322, 353, 366, 406, 436, 441, 484, 498, 511, 522, 599, 610, 616, 716, 719, 758, 785, 788, 827, 830, 864, 866, 870, 886, 919, 920, 999, 1000, 1082, 1083, 1107, 1108, 1149, 1151, 1223, 1225, 1239, 1244, 1287, 1288, 1294, 1307, 1325, 1352, 1368, 1375, 1376, 1452, 1455, 1456, 1477, 1480, 1504, 1521, 1584, 1590, 1616, 1630, 1645, 1654, 1710, 1721, 2110, 2167, 2644, 2645, 3043, 3044, 3074, 3075, 3135, 3136, 3154, 3162, 3215, 3234, 3390, 3392]}, "dispersion_cm-1": {"(ζ, 0, 0)": {"ζ = 0": [0, 0, 0, 41, 67, 76, 96, 106, 111, 114, 118, 125, 130, 137, 140, 158, 158, "…", 3161, 3211, 3219, 3388, 3395], "ζ = 1/4*": [36, 45, 59, 73, 75, 91, 98, 108, 114, 115, 119, 125, 126, 138, 140, "…", 3162, 3212, 3217, 3388, 3396], "ζ = 1/2": [56, 69, 74, 86, 91, 91, 104, 108, 110, 111, 122, 123, 130, 133, 143, 151, "…", 3162, 3214, 3215, 3389, 3397]}, "(0, ζ, 0)": {"ζ = 0": [0, 0, 0, 42, 67, 76, 95, 106, 111, 114, 118, 125, 130, 137, 140, 158, 158, "…", 3163, 3211, 3235, 3388, 3391], "ζ = 1/4*": [30, 39, 58, 63, 68, 74, 92, 103, 109, 114, 119, 125, 130, 135, 142, "…", 3162, 3211, 3241, 3388, 3391], "ζ = 1/2": [49, 53, 62, 73, 77, 88, 95, 95, 106, 119, 123, 123, 129, 142, 143, 145, "…", 3160, 3211, 3246, 3388, 3390]}, "(0, 0, ζ)": {"ζ = 0": [0, 0, 0, 42, 67, 76, 95, 106, 111, 118, 119, 125, 130, 137, 143, 158, 160, "…", 3161, 3211, 3225, 3388, 3390], "ζ = 1/4*": [17, 23, 36, 40, 68, 70, 93, 101, 109, 116, 123, 124, 131, 137, 143, "…", 3161, 3211, 3225, 3388, 3390], "ζ = 1/2": [28, 33, 38, 56, 63, 71, 84, 97, 107, 115, 121, 126, 131, 139, 142, "…", 3161, 3211, 3225, 3388, 3390]}}, "density_of_states": {"bin_width_cm-1": 200, "percent_of_modes": [19, 11, 7, 7, 8, 6, 12, 8, 6, 0, 2, 0, 0, 2, 0, 7, 4]}, "mean_frequency_cm-1": 1097, "mean_frequency_by_element_cm-1": {"C": 901, "H": 1648, "O": 497, "N": 741, "S": 220}, "debye_temperature_of_the_mean_frequency_K": 2104, "widest_gap_cm-1": 413, "branch_groups": [{"branches": 21, "range_cm-1": [0, 196], "kinetic_energy_percent": {"O": 49, "S": 20, "C": 20}}, {"branches": 6, "range_cm-1": [206, 274], "kinetic_energy_percent": {"O": 27, "N": 26, "H": 23, "C": 12, "S": 12}}, {"branches": 6, "range_cm-1": [284, 372], "kinetic_energy_percent": {"H": 56, "O": 22}}, {"branches": 3, "range_cm-1": [406, 446], "kinetic_energy_percent": {"O": 29, "H": 28, "C": 27, "N": 16}}, {"branches": 4, "range_cm-1": [484, 527], "kinetic_energy_percent": {"O": 53, "C": 35}}, {"branches": 3, "range_cm-1": [594, 632], "kinetic_energy_percent": {"O": 50, "C": 30, "H": 13}}, {"branches": 2, "range_cm-1": [715, 721], "kinetic_energy_percent": {"C": 57, "O": 15, "H": 14, "S": 11}}, {"branches": 1, "range_cm-1": [754, 761], "kinetic_energy_percent": {"O": 65, "C": 29}}, {"branches": 2, "range_cm-1": [783, 789], "kinetic_energy_percent": {"C": 57, "O": 22, "H": 14}}, {"branches": 2, "range_cm-1": [825, 831], "kinetic_energy_percent": {"H": 39, "C": 32, "N": 16, "O": 13}}, {"branches": 3, "range_cm-1": [862, 870], "kinetic_energy_percent": {"C": 49, "H": 40, "O": 10}}, {"branches": 1, "range_cm-1": [885, 886], "kinetic_energy_percent": {"O": 67, "C": 28}}, {"branches": 2, "range_cm-1": [916, 926], "kinetic_energy_percent": {"H": 56, "C": 28}}, {"branches": 2, "range_cm-1": [995, 1003], "kinetic_energy_percent": {"H": 64, "C": 25}}, {"branches": 2, "range_cm-1": [1078, 1088], "kinetic_energy_percent": {"H": 55, "C": 29}}, {"branches": 2, "range_cm-1": [1105, 1109], "kinetic_energy_percent": {"H": 61, "C": 29}}, {"branches": 2, "range_cm-1": [1148, 1153], "kinetic_energy_percent": {"H": 54, "C": 38}}, {"branches": 4, "range_cm-1": [1221, 1246], "kinetic_energy_percent": {"H": 79, "C": 12}}, {"branches": 9, "range_cm-1": [1282, 1385], "kinetic_energy_percent": {"H": 55, "C": 29, "O": 12}}, {"branches": 3, "range_cm-1": [1450, 1460], "kinetic_energy_percent": {"H": 64, "C": 26, "O": 10}}, {"branches": 2, "range_cm-1": [1476, 1491], "kinetic_energy_percent": {"H": 69, "C": 22}}, {"branches": 2, "range_cm-1": [1503, 1524], "kinetic_energy_percent": {"H": 71, "C": 15}}, {"branches": 6, "range_cm-1": [1565, 1655], "kinetic_energy_percent": {"H": 68, "C": 20}}, {"branches": 2, "range_cm-1": [1699, 1726], "kinetic_energy_percent": {"C": 60, "O": 29, "H": 11}}, {"branches": 2, "range_cm-1": [2103, 2231], "kinetic_energy_percent": {"H": 82, "O": 10}}, {"branches": 2, "range_cm-1": [2644, 2647], "kinetic_energy_percent": {"H": 97}}, {"branches": 2, "range_cm-1": [3042, 3044], "kinetic_energy_percent": {"H": 93}}, {"branches": 2, "range_cm-1": [3074, 3075], "kinetic_energy_percent": {"H": 95}}, {"branches": 2, "range_cm-1": [3135, 3137], "kinetic_energy_percent": {"H": 90}}, {"branches": 2, "range_cm-1": [3152, 3173], "kinetic_energy_percent": {"H": 94}}, {"branches": 2, "range_cm-1": [3210, 3246], "kinetic_energy_percent": {"H": 93}}, {"branches": 2, "range_cm-1": [3388, 3397], "kinetic_energy_percent": {"H": 93}}], "zero_point_energy_meV_per_atom": 203.9, "vibrational_free_energy_meV_per_atom": {"50 K": 204, "100 K": 203, "200 K": 197, "298 K": 187, "600 K": 137, "1000 K": 33}, "vibrational_entropy_J_per_K_mol_atoms": {"50 K": 1.1, "100 K": 3.5, "200 K": 7.8, "298 K": 11.4, "600 K": 20.3, "1000 K": 29.3}, "isochoric_heat_capacity_J_per_K_mol_atoms": {"50 K": 2.2, "100 K": 4.8, "200 K": 7.7, "298 K": 10.0, "600 K": 15.6, "1000 K": 19.5}, "isochoric_specific_heat_at_298_K_J_per_g_K": 1.09, "mean_on_site_force_constant_N_per_m": {"C": 825, "H": 220, "O": 449, "N": 981, "S": 285}, "rms_displacement_along_one_axis_at_298_K_Å": null, "rms_displacement_along_one_axis_at_0_K_Å": null, "rms_displacement_by_axis_at_298_K_Å": null}, "ground_state": {"method": "r²SCAN+rVV10", "program": "dft", "energy_above_hull_meV_per_atom": 130, "magnetic_order": "none"}, "notes_on_the_results": {"notes": ["The zone's boundary is listed only where a wave doubles the cell. The softest mode there has 53% of its kinetic energy on O, 27% on C and 11% on N, and moves the atoms mostly along a.", "A mode at Γ or on the zone's boundary is too soft, beside the calculation's noise, to be sure of its frequency or that it's real, so the displacements are unsettled and may be far off, and the sums at 50 to 200 K are less sure than the rest."]}, "run_times": {"this_property": ["r²SCAN+rVV10 single point, 487 runs: from 5 s (36 atoms, 48 k-points) to 43 s (72 atoms, 24 k-points) on 16 vCPUs, summing to 2.6 h.", "r²SCAN DFPT permittivity and Born charges with their ground state (36 atoms, 32 k-points, further k-points of its own for the field's response): 44 s on 16 vCPUs (Intel Xeon).", "phonopy, phonon spectrum and thermal properties from given force constants (36 atoms): 23 s on 4 vCPUs (AMD EPYC).", "phonopy, phonon density of states from given force constants (36 atoms): 9 s on 4 vCPUs (AMD EPYC).", "phonopy, phonon dispersion from given force constants (36 atoms): 2 s on 4 vCPUs (AMD EPYC).", "Together these used 41 vCPU-hours."]}}